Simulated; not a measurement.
{"formula": "Ta5SnB2", "space_group": "I4/mcm", "property": "Mössbauer parameters", "of": {"nucleus": "119Sn"}, "method": {"name": "r²SCAN", "program": "dft", "known_error": "In our tests its isomer shifts missed 27 measured ones by 0.12 mm/s on average, and its splittings were typically a quarter off, and too large for tin(II)."}, "notes": ["The parameters are for atoms at rest. Velocities are for the γ ray of 23.87 keV. The splitting has the sign of eQVzz, for the excited level's tabulated quadrupole moment Q of −132 mb (Stone, IAEA, INDC(NDS)-0833, 2021).", "The isomer shift is against CaSnO₃ or SnO₂, from the density at the nucleus by a straight line that is fitted to the measured shifts of 27 sites. How well it ranks similar crystals hasn't been tested.", "Spin–orbit coupling is left out, which can move the gradients at and beside Ta and Sn. In our tests it moved some heavy elements' by next to nothing, and Bi's in Bi₂Se₃ by over half.", "The remaining notes are on the crystal's structure and ground state.", "r²SCAN puts grey tin, the reference for Sn, about 0.1 eV per atom too far below white tin, the metal (against the real difference in Mehl et al., arXiv:2010.07168). So a metal's formation energy can be about 0.1 eV too high for each Sn atom, as our fit to measured intermetallics also finds, with a wide scatter. That changes its energy above the hull only where elemental Sn is a competing phase."], "values": {"sites": {"Sn": {"isomer_shift_mm_per_s": 1.48, "quadrupole_splitting_mm_per_s": -0.49, "Vzz_1e21_V_per_m2": 5.9, "asymmetry": 0, "Vzz_axis": "along c (towards a neighbouring Ta)"}}}, "structure": {"cell": {"a": 6.37, "c": 11.922}, "sites": [["Ta", "4c", 0, 0, 0], ["Ta", "16l", 0.1622, 0.6622, 0.1305], ["Sn", "4a", 0, 0, 0.25], ["B", "8h", 0.3722, 0.8722, 0]], "relaxed_in": "r²SCAN", "starting_structure": "a calculated one from the Alexandria database"}, "ground_state": {"method": "r²SCAN", "program": "dft", "energy_above_hull_meV_per_atom": 57, "magnetic_order": "none"}, "notes_on_the_results": {"notes": ["By Löwdin's projections, Sn's valence shell holds 1.21 s and 3.17 p electrons, of which the p orbital along the axis of Vzz holds 1.01 electrons, and the two across it 1.08 each on average. These counts move charge from anions to cations, so they compare only between sites with like neighbours, and to about 0.03 electron. In our tests an imbalance of under 0.2 electron followed the gradient poorly. In a few test crystals an s electron was worth about +3.6 mm/s of shift, and a p electron −0.4."]}, "run_times": {"this_property": ["r²SCAN single point with electric field gradients (16 atoms, 800 k-points): 12 s on 16 vCPUs (Intel Xeon).", "r²SCAN single point with electric field gradients (16 atoms, 432 k-points): 35 s on 4 vCPUs (AMD EPYC).", "r²SCAN single point (16 atoms, 432 k-points): 23 s on 4 vCPUs (AMD EPYC).", "Together these used 7.1 vCPU-minutes."]}}